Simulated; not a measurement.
{"formula": "Yb2Tl", "space_group": "Pnma", "property": "plasma frequency and Fermi velocity", "method": {"name": "r²SCAN", "program": "The DFT code and BoltzTraP2 26.3.1", "known_error": "In our tests on 28 metals, its plasma frequencies missed the measured ones by 13% in the median and were mostly too high, most of all in the magnets Fe and FeSn, at 1.7 and 2.6 times the measured."}, "notes": ["BoltzTraP2 interpolated the bands from 720 irreducible k-points. The sums over the Fermi surface are at 300 K, without spin–orbit coupling. The plasma frequency is Drude's, unscreened. All electrons are taken to have one mean free path λ, which isn't calculated. Correlations that make electrons heavier are left out.", "The remaining notes are on the crystal's structure and ground state.", "r²SCAN binds trivalent Yb too weakly, by about 0.6 eV for each Yb atom beyond its usual error, and divalent YbCl₂ by 0.4, in our tests against measurement. It also puts Yb's filled 4f levels too high, which narrows the gap of a compound of divalent Yb or closes it."], "caution": "The crystal's structure or ground state is in some doubt; see the notes after the results.", "values": {"plasma_frequency_eV": 1.54, "rms_fermi_velocity_1e5_m_per_s": 1.38, "resistivity_times_mean_free_path_1e-16_ohm_m2": 32.2, "lowest_plasma_frequency_eV": 1.27, "highest_plasma_frequency_eV": 1.93, "resistivity_times_mean_free_path_along_best_axis_1e-16_ohm_m2": 21.1, "resistivity_times_mean_free_path_along_worst_axis_1e-16_ohm_m2": 44.1}, "structure": {"cell": {"a": 7.101, "b": 5.172, "c": 9.603}, "sites": [["Yb", "4c", 0.0281, 0.25, 0.2012], ["Yb", "4c", 0.1718, 0.25, 0.5696], ["Tl", "4c", 0.2282, 0.25, 0.893]], "relaxed_in": "r²SCAN", "starting_structure": "a measured one from the Crystallography Open Database"}, "ground_state": {"method": "r²SCAN", "program": "dft", "energy_above_hull_meV_per_atom": 0, "magnetic_order": "none"}, "notes_on_the_results": {"notes": ["The plasma frequency is 1.93 eV along b, 1.32 along c and 1.27 along a, with a root mean square of 1.54. On their own k-mesh, these sums have 1.39 states per eV and atom at the Fermi level.", "The resistivity times λ is 21.1 × 10⁻¹⁶ Ω m² along b, 43.5 along a and 44.1 along c, with a harmonic mean of 32.2.", "The remaining notes are on the crystal's structure and ground state.", "Its volume ends 6% smaller than in the measured structure from which it began, which is beyond the usual error.", "Learned potentials relaxed some other structures of this formula and put them higher, and DFT didn't calculate them, so one may still be lower.", "Spin–orbit coupling takes the ground state's density of states at the Fermi level from 1.45 to 4.71 per eV per atom. So large a change may come from a sharp peak, and is then unreliable."]}, "run_times": {"this_property": ["r²SCAN single point with band energies, 8 runs (12 atoms, 120 k-points): from 11 s (bands at 48 k-points) to 33 s (bands at 360 k-points) on 16 vCPUs (AMD EPYC), summing to 3.3 min.", "BoltzTraP2, band interpolation and Boltzmann transport, 4 runs (12 atoms, 60 bands): from 8 s (48 irreducible k-points) to 12 s (720 irreducible k-points) on 4 vCPUs (Intel Xeon), summing to 37 s.", "Together these used 56 vCPU-minutes."]}}